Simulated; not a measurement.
{"formula": "BiSI", "space_group": "Pnma", "property": "relaxed structure and ground state", "method": {"name": "LAK", "program": "VASP 6.6.1", "in_general": "The crystal is relaxed with density functional theory in VASP, a plane-wave PAW code, using LAK, a meta-GGA functional, with spin. DFT starts from a learned potential's guess (PET-MAD or PET-OMat) where that lies near the starting structure, and from the starting structure too where the guess goes far. A few collinear magnetic orders are tried wherever a moment survives, and the relaxation keeps the starting symmetry unless such an order lowers it. All this is at 0 K, for perfectly ordered crystals, without zero-point energy, spin–orbit coupling, a Hubbard U or long-range dispersion forces. VASP gives the energies, forces and stresses, and our own optimiser moves the atoms and the cell, with the stress corrected for the finite cutoff.", "caveats": ["Spin–orbit coupling, which is left out, may narrow this gap. In our tests on 266 insulators with bismuth, pooled over methods from PBE and r²SCAN to hybrids and G₀W₀, it took 0.45 eV off the gap in the median, and up to 1.7."]}, "values": {"volume_Å3_per_atom": 34.69, "density_g_per_cm3": 5.87, "formation_energy_eV_per_atom": -0.436, "band_gap_eV": 2.28, "least_direct_gap_eV": 2.3, "magnetic_order": "none"}, "structure": {"cell": {"a": 8.97, "b": 4.296, "c": 10.802}, "sites": [["Bi", "4c", 0.1169, 0.25, 0.1234], ["S", "4c", 0.3444, 0.25, 0.4597], ["I", "4c", 0.5091, 0.25, 0.8256]], "relaxed_in": "LAK", "starting_structure": "a measured one from the Crystallography Open Database", "before_relaxation": {"space_group": "Pnma", "cell": {"a": 8.46, "b": 4.14, "c": 10.15}, "sites": [["Bi", "4c", 0.13, 0.25, 0.127], ["S", "4c", 0.325, 0.25, 0.46], ["I", "4c", 0.48, 0.25, 0.82]]}}, "measured": ["Measured at an unlisted temperature: a = 8.460 Å, b = 4.140 Å and c = 10.150 Å (Dönges, Zeitschrift für anorganische und allgemeine Chemie 263, 112, 1950; COD 1535800). The relaxed volume is 17.1% larger. In the measured cell, the relaxed fractional coordinates put every atom within 0.26 Å of its measured place."], "notes_on_the_results": {"notes": ["Relaxed BiSI: space group Pnma, 12 atoms in the primitive cell, 34.69 Å³ per atom, 5.87 g/cm³", "Neighbours: Bi has 3 S (1 at 2.60 and 2 at 2.80 Å) and 2 I at 3.26 Å. S has 3 Bi (1 at 2.60 and 2 at 2.80 Å). I has 2 Bi at 3.26 Å (82° apart).", "The strongest bonds, judged by their lengths, form chains, and the shortest contact between those is S–I at 3.80 Å.", "DFT ends in this structure both from the starting structure and from a learned potential's guess.", "Formation energy: −0.436 eV per atom, from rhombohedral Bi (space group R-3m), orthorhombic S₈ (space group Fddd) and solid I₂ (space group Cmce).", "Magnetism: no moments survive from a start with parallel spins.", "Band gap (LAK): 2.28 eV, indirect, from a point near k = (0, 0.05, 0.4) to a point near k = (0.33, 0, 0.44). At their nearest, the two edges' k-points lie 0.24 Å⁻¹ apart. The least direct gap is 2.30 eV, at a point near k = (0.23, 0, 0.39). Spin–orbit coupling, which is left out, may narrow this gap. In our tests on 266 insulators with bismuth, pooled over methods from PBE and r²SCAN to hybrids and G₀W₀, it took 0.45 eV off the gap in the median, and up to 1.7. Here k is in the reciprocal axes of the conventional cell."]}, "run_times": {"this_calculation": ["VASP, LAK single point, 2 runs (12 atoms, 16 k-points, spin-polarised, light settings): 4.0 to 4.4 min each on 4 vCPUs (AMD EPYC).", "The learned potential PET-OMat, finite-difference Hessian to precondition DFT's relaxation, 3 runs (12 atoms): 8 s each on 4 vCPUs (Intel Xeon), summing to 24 s.", "VASP, LAK relaxation, 2 runs (12 atoms): 5.7 min (60 k-points, 3 steps) and 7.3 min (16 k-points, 7 steps) on 16 vCPUs (AMD EPYC).", "VASP, LAK relaxation (12 atoms, 8 k-points, 9 steps): 18 min on 4 vCPUs (AMD EPYC).", "VASP, LAK single point with band energies (12 atoms, 24 k-points, bands at 137 k-points): 14 min on 16 vCPUs (AMD EPYC).", "Together these used 9.0 vCPU-hours."]}}